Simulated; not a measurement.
{"formula": "LiHoGe", "space_group": "P-62m", "property": "Seebeck coefficient against doping and temperature", "of": {"carriers": "holes"}, "method": {"name": "Boltzmann equation at a constant relaxation time, on HSE06's bands without spin–orbit coupling, as our own script fitted them to its levels and r²SCAN's", "program": "Our DFT code and BoltzTraP2 26.3.1", "known_error": "In our tests on five undoped semimetals at 300 K, it had the wrong sign in two, and missed the measured coefficients by 8 to 79 μV/K, while it gave another, Fe₂VAl, a false gap of about 1 eV. In later tests with our DFT code on ScAs and WSi₂, whose bands overlap by over 1 eV, it had the right signs, and missed their small coefficients by up to 7 μV/K. Our only test on a doped crystal whose bands overlap by over 0.1 eV in r²SCAN was Cu₃SbSe₄, which is really a semiconductor, and there it missed measured coefficients by up to 370 μV/K. Those tests were with spin–orbit coupling."}, "notes": ["BoltzTraP2 interpolated the bands from 275 k-points that symmetry leaves distinct, and misses further points near the edges by about 2 meV.", "Each mass is that of one parabolic band with as many holes and the same conductivity or Seebeck coefficient. Those are of the holes alone, and count the undoped crystal's own among them.", "The values without an axis are for grains of all orientations side by side.", "While one sign of carrier conducts, the coefficient depends on how the relaxation time changes with energy, and not on its length. The second set of values has scattering in proportion to the density of states, which in doped crystals missed measurements by more, nearly always falling short, and sometimes had the wrong sign. Among undoped semimetals it had the measured sign in CoSi, NbP, NbAs, TaAs and ScAs, but on r²SCAN's bands not in Fe₂VAl.", "Doping only moves the Fermi level in the static crystal's bands, which is crude at 10²¹ per cm³. Phonon drag and polarons are left out, and whether the crystal can be so doped or so heated isn't calculated.", "The remaining notes are on the crystal's structure and ground state.", "Ho is calculated as trivalent, with its 4f electrons held in the core, so their moment and levels are left out. Its PAW file is pslibrary's, regenerated with an added f projector that was set by agreement with VASP."], "caution": "Some of these results are doubtful; see the notes after them.", "structure": {"cell": {"a": 7.019, "c": 4.212}, "sites": [["Li", "3f", 0.233, 0, 0], ["Ho", "3g", 0.5768, 0, 0.5], ["Ge", "1b", 0, 0, 0.5], ["Ge", "2c", "1/3", "2/3", 0]], "relaxed_in": "r²SCAN", "starting_structure": "a calculated one from the Materials Project"}, "values": {"net_doping_per_cm3": [1e+18, 1e+19, 1e+20, 1e+21], "seebeck_coefficient_microvolt_per_K": {"300 K": [-31, -30, 14, 27], "600 K": [-32, -28, 16, 55], "900 K": [-25, -22, 10, 79]}, "seebeck_coefficient_with_scattering_by_density_of_states_microvolt_per_K": {"300 K": [-36, -37, -38, 16], "600 K": [-50, -50, -48, 20], "900 K": [-48, -48, -47, 11]}, "seebeck_coefficient_by_axis_microvolt_per_K": {"a": {"300 K": [14, 17, 36, 33], "600 K": [33, 37, 69, 56], "900 K": [53, 56, 82, 74]}, "c": {"300 K": [-53, -53, -5, 21], "600 K": [-61, -58, -18, 55], "900 K": [-59, -57, -29, 83]}}, "conductivity_over_relaxation_time_1e18_per_ohm_m_s": {"300 K": [15, 14, 13, 56], "600 K": [18, 18, 17, 54], "900 K": [23, 23, 23, 51]}, "conductivity_over_relaxation_time_by_axis_1e18_per_ohm_m_s": {"a": {"300 K": [7.1, 7.3, 8.7, 43], "600 K": [8.5, 8.6, 10, 41], "900 K": [11, 11, 12, 37]}, "c": {"300 K": [30, 29, 20, 81], "600 K": [38, 37, 32, 80], "900 K": [49, 48, 44, 79]}}, "undoped_seebeck_coefficient_microvolt_per_K": {"300 K": -31, "600 K": -32, "900 K": -26}, "undoped_seebeck_coefficient_with_scattering_by_density_of_states_microvolt_per_K": {"300 K": -36, "600 K": -50, "900 K": -48}, "undoped_seebeck_coefficient_by_axis_microvolt_per_K": {"a": {"300 K": 14, "600 K": 33, "900 K": 53}, "c": {"300 K": -53, "600 K": -61, "900 K": -60}}, "undoped_conductivity_over_relaxation_time_1e18_per_ohm_m_s": {"300 K": 15, "600 K": 18, "900 K": 23}, "undoped_conductivity_over_relaxation_time_by_axis_1e18_per_ohm_m_s": {"a": {"300 K": 7.1, "600 K": 8.5, "900 K": 11}, "c": {"300 K": 31, "600 K": 38, "900 K": 49}}, "undoped_carriers_of_each_sign_per_cm3": {"300 K": 4e+19, "600 K": 6.7e+19, "900 K": 1.1e+20}, "fermi_level_below_the_valence_band_top_eV": {"300 K": [0.07, 0.08, 0.14, 0.38], "600 K": [0.07, 0.07, 0.12, 0.37], "900 K": [0.06, 0.06, 0.1, 0.35]}, "conductivity_mass_in_electron_masses": {"300 K": [0.34, 0.35, 0.37, 0.51], "600 K": [0.38, 0.38, 0.4, 0.53], "900 K": [0.43, 0.43, 0.44, 0.56]}, "seebeck_mass_in_electron_masses": {"300 K": [0.59, 0.6, 0.8, 0.9], "600 K": [0.81, 0.82, 0.9, 0.96], "900 K": [0.92, 0.92, 0.95, 1.0]}, "highest_power_factor_over_relaxation_time_1e10_W_per_m_K2_s": {"300 K": 8.5, "600 K": 19, "900 K": 32}, "doping_at_that_power_factor_per_cm3": {"300 K": 4e+20, "600 K": 6e+20, "900 K": 1e+21}, "seebeck_coefficient_at_that_power_factor_microvolt_per_K": {"300 K": 58, "600 K": 74, "900 K": 79}, "overlap_of_these_bands_eV": 0.17}, "ground_state": {"method": "r²SCAN", "program": "our DFT code", "energy_above_hull_meV_per_atom": 0, "magnetic_order_without_4f_moments": "none"}, "notes_on_the_results": {"notes": ["The bands are r²SCAN's, corrected by a fit to HSE06's own levels at 77 k-points. Near the edges the fit misses a point that is left out of it by about 12 meV, on average.", "The bands have an overlap of 0.17 eV, against an overlap of 0.18 eV in r²SCAN. A narrow gap or an overlap can change much with the method, and these results with it. The 4f electrons of Ho are held in the core. That leaves out their moments, which would scatter the carriers, and their levels, which may lie in the gap and trap them.", "Within 0.3 eV of their top, the valence bands have maxima at Γ (one valley, shared by 2 bands), at a point near k = (0.02, 0, 0.06) (2 valleys, 0.15 eV lower) and at a point near k = (0.13, 0.13, 0) (6 valleys, 0.17 eV lower). Here k is in the reciprocal axes of the conventional cell. Near the valence band's top the fit misses one of HSE06's own levels by 58 meV, so a valley there may be only the fit's, and the holes' masses and coefficients may be well off. Valleys with a barrier of under 15 meV between them count as one.", "These bands leave out spin–orbit coupling, which our DFT code can't give with the PAW files that we made to hold 4f in the core. It would change the coefficient wherever it splits or moves a band's edge, and may well split the holes', which several bands share. In VASP's r²SCAN, the bands have an overlap of 0.18 eV with it, and an overlap of 0.16 eV without.", "If the real crystal has a gap, even HSE06 may leave it too narrow or closed, since the structure was relaxed without one, which can move the bonds that set it.", "The undoped crystal's own electrons and holes change the coefficient by 10 μV/K or more up to 10²⁰ per cm³ at 300 K, up to 10²⁰ at 600 K and up to 10²⁰ at 900 K, and the second set's often at heavier doping and lower temperature too. Those values, of which some even have their sign reversed, hang on the overlap, and on giving electrons and holes the same relaxation time.", "The undoped values hang on the overlap, and the coefficient above all on the assumption that electrons and holes have the same relaxation time.", "The highest power factor is sought among the dopings of 10¹⁷ to 10²¹ per cm³ that give the coefficient the carriers' own sign, and leave the Fermi level within 0.5 eV of the overlap. At 900 K it is still rising at one of those limits. At 300, 600 and 900 K its coefficient is under 100 μV/K in size, so the carriers' own conduction of heat would leave a poor thermoelectric.", "The remaining notes are on the crystal's structure and ground state.", "Learned potentials relaxed some other structures of this formula and put them higher, and DFT didn't calculate them, so one may still be lower.", "The ground state's bands, in r²SCAN, touch or overlap only slightly, and that functional can close a real gap."]}, "run_times": {"this_property": ["Our DFT code, r²SCAN single point with band energies, 5 runs (9 atoms, 360 k-points): from 26 s (bands at 9 k-points) to 43 s (bands at 73 k-points) on 4 vCPUs (Intel Xeon), summing to 2.6 min.", "Our DFT code, r²SCAN single point with band energies (9 atoms, 360 k-points, bands at 184 k-points): 21 s on 16 vCPUs (Intel Xeon).", "Gaussian-process model of a hybrid's correction to the bands, 4 runs: 1 to 2 s each on 4 vCPUs (AMD EPYC), summing to 6 s.", "Our DFT code, HSE06 single point with band energies, 3 runs (9 atoms, 45 k-points, light settings): from 1.8 min (bands at 20 k-points) to 4.9 min (bands at 28 k-points) on 16 vCPUs, summing to 11 min.", "BoltzTraP2, band interpolation and Boltzmann transport (9 atoms, 9 bands, 275 irreducible k-points): 14 s on 4 vCPUs (AMD EPYC).", "BoltzTraP2, band interpolation and search for valleys (9 atoms, 9 bands, 275 irreducible k-points): 10 s on 4 vCPUs (AMD EPYC).", "Together these used 3.2 vCPU-hours."]}}